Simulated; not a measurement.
{"formula": "NbFe4Au", "space_group": "F-43m", "property": "plasma frequency and Fermi velocity", "method": {"name": "r²SCAN", "program": "The DFT code and BoltzTraP2 26.3.1", "known_error": "In our tests on 28 metals, its plasma frequencies missed the measured ones by 13% in the median and were mostly too high, most of all in the magnets Fe and FeSn, at 1.7 and 2.6 times the measured."}, "notes": ["BoltzTraP2 interpolated the bands from 104 irreducible k-points. The sums over the Fermi surface are at 300 K, without spin–orbit coupling. The plasma frequency is Drude's, unscreened. All electrons are taken to have one mean free path λ, which isn't calculated. Correlations that make electrons heavier are left out.", "These are the figures of the magnetic order that is given, and can change much with that order.", "The remaining notes are on the crystal's structure and ground state.", "r²SCAN puts the magnetic metals Cr, Fe and Co too low in energy beside many of their compounds, so one that has been made can seem unstable, most of all where that element is among its competing phases.", "r²SCAN can give a metal moments that are too large, or that the real one lacks, and can choose the wrong order."], "values": {"plasma_frequency_eV": 3.5, "rms_fermi_velocity_1e5_m_per_s": 2.63, "resistivity_times_mean_free_path_1e-16_ohm_m2": 12.4, "spin_polarisation_of_current_percent": 23}, "structure": {"cell": {"a": 6.87}, "sites": [["Nb", "4a", 0, 0, 0], ["Fe", "16e", 0.6261, 0.6261, 0.6261], ["Au", "4c", 0.25, 0.25, 0.25]], "relaxed_in": "r²SCAN", "starting_structure": "a calculated one from the Open Quantum Materials Database"}, "ground_state": {"method": "r²SCAN", "program": "dft", "energy_above_hull_meV_per_atom": 35, "magnetic_order": "ferrimagnetic"}, "notes_on_the_results": {"notes": ["The mean plasma frequency is 2.74 eV for the majority spin and 2.18 eV for the minority spin, which add in squares. In these sums the two spins have 0.22 and 0.70 states per eV and atom, with root-mean-square velocities of 4.19 and 1.88 × 10⁵ m/s. With one relaxation time, the current's spin polarisation is 23%, in favour of the majority spin."]}, "run_times": {"this_property": ["r²SCAN single point with band energies, 2 runs (6 atoms, 10×10×10 k-mesh, spin-polarised): 25 s (bands at 45 k-points) and 31 s (bands at 104 k-points) on 4 vCPUs (AMD EPYC).", "r²SCAN single point with band energies (6 atoms, 10×10×10 k-mesh, bands at 320 k-points, spin-polarised): 20 s on 16 vCPUs (AMD EPYC).", "BoltzTraP2, band interpolation and Boltzmann transport, 2 runs (6 atoms, 7 bands): 6 s (45 irreducible k-points) and 6 s (104 irreducible k-points) on 4 vCPUs (AMD EPYC).", "Together these used 9.9 vCPU-minutes."]}}